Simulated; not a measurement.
{"formula": "LaSc2Ru", "space_group": "P4/mmm", "property": "plasma frequency and Fermi velocity", "method": {"name": "r²SCAN", "program": "The DFT code and BoltzTraP2 26.3.1", "known_error": "In our tests on 28 metals, its plasma frequencies missed the measured ones by 13% in the median and were mostly too high, most of all in the magnets Fe and FeSn, at 1.7 and 2.6 times the measured."}, "notes": ["BoltzTraP2 interpolated the bands from 216 irreducible k-points. The sums over the Fermi surface are at 300 K, without spin–orbit coupling. The plasma frequency is Drude's, unscreened. All electrons are taken to have one mean free path λ, which isn't calculated. Correlations that make electrons heavier are left out."], "structure": {"cell": {"a": 3.273, "c": 8.835}, "sites": [["La", "1a", 0, 0, 0], ["Sc", "2h", 0.5, 0.5, 0.33], ["Ru", "1b", 0, 0, 0.5]], "relaxed_in": "r²SCAN", "starting_structure": "a calculated one from the Alexandria database"}, "values": {"plasma_frequency_eV": 3.98, "rms_fermi_velocity_1e5_m_per_s": 4.31, "resistivity_times_mean_free_path_1e-16_ohm_m2": 14.2, "lowest_plasma_frequency_eV": 2.98, "highest_plasma_frequency_eV": 4.39, "resistivity_times_mean_free_path_along_best_axis_1e-16_ohm_m2": 12.0, "resistivity_times_mean_free_path_along_worst_axis_1e-16_ohm_m2": 22.4}, "ground_state": {"method": "r²SCAN", "program": "dft", "energy_above_hull_meV_per_atom": 41, "magnetic_order": "none"}, "notes_on_the_results": {"notes": ["The plasma frequency is 4.39 eV in the ab plane and 2.98 along c, with a root mean square of 3.98. On their own k-mesh, these sums have 0.77 states per eV and atom at the Fermi level.", "The resistivity times λ is 12.0 × 10⁻¹⁶ Ω m² in the ab plane and 22.4 along c, with a harmonic mean of 14.2."]}, "run_times": {"this_property": ["r²SCAN single point with band energies, 3 runs (4 atoms, 432 k-points): from 10 s (bands at 90 k-points) to 16 s (bands at 320 k-points) on 4 vCPUs (AMD EPYC), summing to 37 s.", "BoltzTraP2, band interpolation and Boltzmann transport, 2 runs (4 atoms): 4 s (5 bands, 90 irreducible k-points) and 5 s (4 bands, 216 irreducible k-points) on 4 vCPUs (Intel Xeon).", "Together these used 3.1 vCPU-minutes."]}}